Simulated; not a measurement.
{"formula": "V4Zn5", "space_group": "I4/mmm", "property": "magnetocrystalline anisotropy and orbital moments", "method": {"name": "r²SCAN with spin–orbit coupling, in the projected form, by second variation, summed by tetrahedra, without the spins' canting", "program": "dft", "known_error": "On 20 ferromagnetic metals in our tests, given their measured structures and orders, it had the measured easy direction for 16 and the anisotropy constant within a factor of two for 10, but another order can reverse its sign. r²SCAN has no unique form for spins that can tilt. On 60 random magnets with small cells, in the DFT code but with smearing, older PAW data and coarser k-meshes, the spin–orbit part in its multicollinear form, which we trust less, differed from the projected form's by a median of 21%, and had the other sign for 6."}, "notes": ["In the calculated order, spins are opposed in all of the V–V pairs at 2.54 Å and in none at 2.76 Å. The real crystal's pattern can be another.", "The anisotropy is for 0 K, and includes the dipolar energy. We haven't tested the orbital moments against measurements."], "caution": "The crystal's structure or ground state is in some doubt; see the notes after the results.", "values": {"anisotropy_constant_MJ_per_m3": 0.11, "anisotropy_energy_meV_per_magnetic_atom": 0.021, "easy_axis": "c", "direction_is_clear_of_the_k_point_error": true, "orbital_moments_μB": {"spins along c": {"V": -0.016}, "spins along a": {"V": -0.014}}}, "structure": {"cell": {"a": 8.728, "c": 3.244}, "sites": [["V", "8i", 0.3421, 0, 0], ["Zn", "2a", 0, 0, 0], ["Zn", "8h", 0.3304, 0.3304, 0]], "relaxed_in": "r²SCAN", "starting_structure": "a calculated one from the Materials Project"}, "ground_state": {"method": "r²SCAN", "program": "dft", "energy_above_hull_meV_per_atom": null, "magnetic_order": "antiferromagnetic"}, "notes_on_the_results": {"notes": ["Spin–orbit coupling is added to the collinear state by second variation. In r²SCAN the spin moments within atomic spheres are V ±0.85 μB.", "The easy axis is c. Spins at right angles to it, along a, cost 0.0209 meV per magnetic atom more, so K = 0.108 MJ/m³, to within about 0.005 from the k-points and how they are summed.", "In meV per magnetic atom, the energy along a less that along c is made of +0.0183 from spin–orbit coupling in second variation with smearing, +0.0020 from removing the smearing and +0.0006 from the dipolar fields between the atoms (without a sample's shape). Half the change in each element's spin–orbit energy is V +0.0206, Zn −0.0022. That splits what two elements cause together equally between them, and would add up to the first part if second order were exact.", "Orbital moments are means over a site's atoms, projected on orthogonalised (Löwdin) atomic orbitals, in second variation, and positive where parallel to the atom's spin.", "The dipolar part is summed over the spin density of the run without spin–orbit coupling. It leaves out each atom's field on itself, taking an atom to be all the points that lie nearest to it. With touching spheres as the atoms, it would be +0.0005 meV per magnetic atom, in place of +0.0006.", "In its projected form, r²SCAN sees the spin density only along the direction that is being tested, so a tilt of the spins away from that direction has no exchange field. Symmetry lets the spins cant when they lie along some of these directions. The projected form leaves out the energy of that canting, which can exceed the whole anisotropy, and reverse its sign.", "The finest k-mesh has 3,000 points. The directions' energies are summed on it by tetrahedra, which have no smearing but converge more slowly with the k-mesh. The density, the spin and orbital moments and the elements' shares have a Gaussian smearing of 0.1 eV. The PAW data and the cutoff, of 429 eV, are the defaults of the DFT code.", "The remaining notes are on the crystal's structure and ground state.", "DFT often gives a metal weak moments that the real one lacks, so this one's may not be real.", "The energy above the hull isn't given."]}, "run_times": {"this_property": ["r²SCAN single point (9 atoms, 375 k-points, spin-polarised): 24 s on 4 vCPUs (Intel Xeon).", "NumPy and SciPy, dipolar sum over the spin density: 5 s on 4 vCPUs (Intel Xeon).", "r²SCAN single point with force-theorem magnetic anisotropy, continued from the converged state (9 atoms, 375 k-points, 3,000-point k-mesh for the non-self-consistent bands, spin-polarised): 3.2 min on 4 vCPUs (Intel Xeon).", "Together these used 15 vCPU-minutes."]}}